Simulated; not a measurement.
{"film": "amorphous InGaZnO₄ of low density (4.75 g/cm³)", "defect": "an oxygen vacancy", "method": "Plane-wave PAW DFT in VASP 6.6.1, with the potentials In_d, Ga_d_GW, Zn, O and H, at 450 eV, in a periodic amorphous cell of about 72 metal atoms, made self-consistent at the one k-point (¼, ¼, ¼). Each run begins with a rough one in PBEsol, which in a charged cell gives a BRMIX warning, as it starts from neutral atoms. Every run is a single point at a structure that r²SCAN relaxed in our DFT code, in a cell that a learned potential had quenched. A defect's structure is a minimum from a search about one site. It needn't be the lowest there, nor its charge the stable one. The cell has one defect for about 100 O, and a uniform background cancels any charge. Its O are matched to the perfect film's by the least movement, which also names any vacant site, and a distance from the defect is from the nearest of that site and its H. r²SCAN and LAK are meta-GGAs, and HSE06 is a screened hybrid. A quadrupole coupling, as NMR sees it, is C_Q = eQV_zz/h, where V_zz is the largest principal value in size of the electric field gradient at the nucleus, with the atoms at rest and no spin. η is that tensor's asymmetry, from 0 to 1, and near 1 the sign of C_Q means little. Q is 2.85783 for ²H, −25.58 for ¹⁷O, 772 for ¹¹⁵In, 107 for ⁷¹Ga and 122 for ⁶⁷Zn, in mb (Pyykkö, Mol. Phys. 116, 1328, 2018), the last good to 8%. The cores are frozen, so their polarisation is left out. The atoms described are any H, any hydroxyl's O, the nearest metal to any H on metal and, where electrons are trapped, the nearby metal or pair of metals whose spheres gain most s electrons in r²SCAN. Beside an H, those must also match the metals that hold the electrons in our DFT code. If that leaves no O or no metal, the most changed one is added, which is that within 4 Å whose 1s level the defect moves most, up or down. In, Ga and Zn count as bonded to O within 2.65, 2.35 and 2.5 Å, and to H within 2.45, 2.2 and 2.25, and H to O within 1.3.", "film's_making": "The film is modelled by 8 cubic, periodic and stoichiometric cells of 168 atoms, with no surface and no hydrogen of their own. A learned potential cooled each from a melt, at 10 K/ps from 1,900 to 700 K, in a swollen box that it then released, which left it less dense, with wider voids. r²SCAN relaxed the cells to zero pressure, though a cube keeps a shear stress of about 1 GPa, and aged them: it put a vacancy (neutral, and +2) or a proton at each O, or a hydride beside each metal atom, relaxed, undid that and relaxed again, and kept any form that was over 0.04 eV lower with no O–O or metal–metal bond. A wider search can still find lower ones. A sputtered or ALD film isn't made so, and its structure may differ.", "known_errors": "Against PySCF's r²SCAN with all electrons in 11 small molecules, the gradients at In, Ga and Zn were on average 10 to 12% too small with the usual potentials, and 2 to 4% with semicore ones, which free the next s and p shells. With either they were about 4% too small at O, and 3% too large at H. In four cells of amorphous InGaZnO₄, semicore potentials raised In's by 10%, Ga's by 9% and Zn's by 4%. No value here is corrected for that. In five defects' cells with the usual potentials, a cutoff of 600 eV or four k-points moved an element's in r²SCAN by under 1% on average. No larger cell was tried, and no second code has repeated a film.", "lab_check": "Against seven measured couplings of Zn, Ga and O in crystalline oxides and hydroxides, r²SCAN's median miss was 20%, which misses our bar of 15%, LAK's 20% and HSE06's 18%. r²SCAN's were 20 to 26% too small at three Ga, 43% at the one Zn, and up to 17% too large at three O. With semicore potentials, which we tried afterwards, its median miss was 18%. We found none at In or H, or in a film.", "series": "Quadrupole couplings: oxygen vacancies in amorphous InGaZnO₄ of low density (4.75 g/cm³)", "cell": {"name": "cell 5, site 161", "atoms_with_no_defect": "In24 Ga24 Zn24 O96", "side_Å": 13.77, "film's_density_g/cm³": 4.75}, "charge": "+2", "metals_about_the_vacant_site_in_the_perfect_film": "In2Ga", "atoms_within_4_Å_of_the_defect_or_described_below,_by_their_numbers_in_this_cell,_xyz_in_Å": "the vacant site: 0.00 0.00 0.00; In 19: -1.50 -1.07 -0.17; O 113: -0.81 -0.54 1.83; O 161: 0.05 -1.38 -1.82; In 5: 1.19 0.03 2.18; Ga 41: 0.91 0.14 -2.58; O 77: -2.68 0.55 -0.73; O 102: 2.33 0.76 -1.67; O 109: 2.26 -1.53 1.32; O 139: 2.24 1.61 1.47; O 98: -0.57 1.09 -2.98; O 155: -0.94 -3.09 0.56; Ga 33: -2.07 1.70 -2.08; In 12: 3.54 1.43 -0.19; In 9: 1.15 -3.31 1.60; Ga 25: -1.31 -1.63 3.36", "nuclei": [{"nucleus": "¹⁷O of atom 161", "is": "the most changed O within 4 Å", "neighbours_(and_how_many_O_each_metal_has)": "Ga at 1.88 Å (4 O), Ga at 1.91 Å (4 O), In at 2.29 Å (5 O)", "from_the_defect_Å": 2.28, "in_the_perfect_film": "Ga at 1.83 Å (4 O), Ga at 1.87 Å (4 O), Zn at 2.06 Å (4 O)", "moved_from_there_Å": 0.81, "in_the_perfect_film_in_r²SCAN": {"C_Q_MHz": 5.45, "η": 0.45}, "C_Q_MHz": {"r²SCAN": 6.73, "LAK": 6.34, "HSE06": 6.92}, "η": {"r²SCAN": 0.55, "LAK": 0.58, "HSE06": 0.55}}, {"nucleus": "¹¹⁵In of atom 19", "is": "the most changed metal within 4 Å", "neighbours": "O at 2.09, 2.18, 2.21, 2.29 and 2.29 Å; nearest metal Ga at 2.96 Å", "from_the_defect_Å": 1.85, "in_the_perfect_film": "O at 2.07, 2.09, 2.10, 2.23 and 2.37 Å; nearest metal Ga at 2.90 Å", "moved_from_there_Å": 0.86, "in_the_perfect_film_in_r²SCAN": {"C_Q_MHz": 253, "η": 0.62}, "C_Q_MHz": {"r²SCAN": -252, "LAK": -248, "HSE06": -267}, "η": {"r²SCAN": 0.39, "LAK": 0.39, "HSE06": 0.37}}], "other_atoms_within_4_Å": {"columns": "the atom (and its neighbours), its distance from the defect in Å, C_Q in MHz in the perfect film in r²SCAN, the same here in r²SCAN, LAK and HSE06, and η here in r²SCAN", "rows": ["O 113 (In2Ga) 2.07 4.73 6.84 6.47 6.99 0.06", "In 5 (4 O, was 5 O) 2.49 -176 -202 -198 -218 0.62", "Ga 41 (4 O) 2.74 -5.2 -24.1 -24.2 -25.0 0.39", "O 77 (InGaZn) 2.84 5.48 6.41 5.94 6.60 0.50", "O 102 (InGa2) 2.97 5.39 4.79 4.30 5.01 0.75", "O 109 (In2Ga) 3.03 5.12 4.95 4.48 5.26 0.60", "O 139 (In2Zn) 3.13 5.11 4.93 4.67 5.03 0.90", "O 98 (InGa2) 3.22 5.31 5.33 4.99 5.48 0.53", "O 155 (In2GaZn) 3.28 -2.19 1.60 1.53 1.72 0.38", "Ga 33 (4 O) 3.39 -12.8 -16.5 -16.5 -17.2 0.47", "In 12 (5 O) 3.82 111 72 71 77 0.76", "In 9 (5 O) 3.86 -209 -208 -205 -222 0.66", "Ga 25 (4 O) 3.96 5.7 13.2 13.3 14.0 0.70"]}, "run_times": ["r²SCAN ground state, with core levels and field gradients, in VASP, 2 runs (167 to 168 atoms): 708 to 758 s each on 16 vCPUs (Intel Xeon).", "LAK ground state, with core levels and field gradients, in VASP (167 atoms): 997 s on 16 vCPUs (Intel Xeon).", "HSE06 ground state, with core levels and field gradients, in VASP (167 atoms): 3,396 s on 16 vCPUs (AMD EPYC)."]}